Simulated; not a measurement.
{"formula": "Zr", "space_group": "Im-3m", "property": "optical response and colour of a metal", "method": {"name": "r²SCAN", "program": "dft", "known_error": "In our tests on 21 metals, its reflectance near 633 nm missed the measured one by 4 percentage points in the median, but by 19 to 28 in copper, TiN and AuAl₂, and in an earlier test by 38 in VN."}, "notes": ["The spectrum is that of independent particles, without local fields or spin–orbit coupling. The free electrons' damping isn't calculated, but taken as 0.1 eV. The transitions between bands are smeared by 0.1 eV, and their lifetimes, which would smooth peaks and dips, are left out.", "A reflectance is a flat surface's at normal incidence, and the colour is that of its mirror reflection in daylight. They and ε are means over polarisations. The film is free-standing and has that mean ε, and the sunlight is AM1.5G. The sphere is far smaller than the wavelength, and a value for a range is a mean over photon energy. The dip is the lowest clear local minimum from 390 to 750 nm, and its place is only rough.", "The lowest plasmon is taken as the first energy at which ε₁ rises through zero with an ε₂ under 2, or under 5 if that zero is sharp. The strongest peak of energy loss can lie far higher. Over 8 eV ε₁ often grazes zero, so the plasmon can be many eV wide, and another zero could have counted. Its energy hasn't been tested against measurement.", "The remaining notes are on the crystal's structure and ground state.", "A real form can lie above another if it is made at high pressure or temperature. DFT can also misrank two forms, as r²SCAN puts rutile above anatase, and hcp Co above bcc."], "values": {"unscreened_plasma_energy_of_free_electrons_eV": 6.45, "lowest_plasmon_eV": 8.78, "interband_onset_eV": null, "reflectance_percent": {"450 nm": 43, "550 nm": 44, "633 nm": 58, "650 nm": 61}, "permittivity_at_633_nm": {"ε1": -5.7, "ε2": 8.7}, "dip_in_reflectance": {"wavelength_nm": 500, "reflectance_percent": 40}, "interband_ε2": {"0.5 eV": 104, "0.75 eV": 70, "1 eV": 19, "1.25 eV": 8.6, "1.5 eV": 7.1, "2 eV": 8.2, "3 eV": 14, "5 eV": 11}, "plasmonic_quality_−ε1/ε2_at_633_nm": 0.65, "colour_CIELAB": {"L*": 74, "a*": 9, "b*": 4, "C*": 10}, "sunlight_absorbed_by_an_opaque_piece_percent": 31, "daylight_through_a_10_nm_film_percent": 42, "absorption_of_a_small_sphere_in_water_um2_per_um3": {"400 to 700 nm": 22, "700 to 1350 nm": 3.9}, "mean_interband_ε2_from_800_to_2500_nm": 36}, "structure": {"cell": {"a": 3.579}, "sites": [["Zr", "2a", 0, 0, 0]], "relaxed_in": "r²SCAN", "starting_structure": "a calculated one from the Materials Project"}, "ground_state": {"method": "r²SCAN", "program": "dft", "energy_above_hull_meV_per_atom": 131, "magnetic_order": "none"}, "notes_on_the_results": {"notes": ["The mean ε₁ first rises through zero at 2.37 eV, but with an ε₂ of 9.5 that is too damped to count as a plasmon. The lowest zero that is sharp, or has little loss, is the plasmon at 8.78 eV.", "Up to 8 eV, the mean ε₂ of the transitions between bands has local peaks of 14 at 3.2 eV, 18 at 4.7 eV and 3.6 at 7.5 eV. It is already over 1 at 0.3 eV, the lowest energy that is looked at, so no onset is given. A clear window, in which it stays under 1 just above the plasmon, is looked for only where the plasmon lies under 5 eV.", "Between 0.5 and 5 eV, a small sphere of it in water absorbs with its most prominent peak at 3.92 eV, where its cross-section for each volume is 40 μm² per μm³ and ε is −0.96 + 9.7i. The sphere's plasmon needs ε₁ near −3.5 and a small ε₂.", "The remaining notes are on the crystal's structure and ground state.", "Another structure of this formula, a measured one (COD 9008523) in space group P6_3/mmc, lies 119 meV per atom below the crystal."]}, "run_times": {"this_property": ["r²SCAN single point with independent-particle optics (1 atom, 14×14×14 k-mesh, 13 empty bands): 7 s on 4 vCPUs (AMD EPYC)."]}}